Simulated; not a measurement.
{"formula": "C16H22N2O20P4Zn3", "space_group": "P-1", "property": "electric field gradients and quadrupole couplings", "method": {"name": "r²SCAN+rVV10", "program": "dft", "known_error": "In our tests on 74 crystals, 83 quadrupole couplings of various elements lay typically 10% from the measured ones, and within 25% four times in five, though small ones can be far off."}, "notes": ["The gradients are for atoms at rest. Vzz is the tensor's principal value of largest size. A coupling is the size of eQVzz/h, for the isotope's tabulated quadrupole moment Q (Stone, IAEA, INDC(NDS)-0833, 2021). A site's number counts its element's sites in the structure's order.", "Our tests had no ²H, and no ¹⁴N in a molecule. Where water or a CH₃, NH₃ or NH₄ group turns, a measured coupling is an average, and can be far smaller.", "The remaining notes are on the crystal's structure and ground state.", "The gap in r²SCAN+rVV10 is typically 20 to 30% too narrow, by our tests."], "caution": "Some of these results are doubtful; see the notes after them.", "values": {"sites": {"N": {"Vzz_1e21_V_per_m2": 1.63, "asymmetry": 0.08, "Vzz_axis": "at 88° to the line to its nearest atom, an H", "isotope": "14N", "quadrupole_coupling_size_MHz": 0.806, "highest_NQR_line_MHz": 0.622}, "H1": {"Vzz_1e21_V_per_m2": 2.59, "asymmetry": 0.06, "isotope": "2H", "quadrupole_coupling_size_MHz": 0.179, "highest_NQR_line_MHz": 0.137}, "H2": {"Vzz_1e21_V_per_m2": 2.83, "asymmetry": 0.04, "isotope": "2H", "quadrupole_coupling_size_MHz": 0.195, "highest_NQR_line_MHz": 0.148}, "H3": {"Vzz_1e21_V_per_m2": 4.29, "asymmetry": 0.09, "isotope": "2H", "quadrupole_coupling_size_MHz": 0.296, "highest_NQR_line_MHz": 0.229}, "H4": {"Vzz_1e21_V_per_m2": 3.25, "asymmetry": 0.17, "isotope": "2H", "quadrupole_coupling_size_MHz": 0.224, "highest_NQR_line_MHz": 0.178}, "H5": {"Vzz_1e21_V_per_m2": 3.1, "asymmetry": 0.14, "isotope": "2H", "quadrupole_coupling_size_MHz": 0.214, "highest_NQR_line_MHz": 0.168}, "H6": {"Vzz_1e21_V_per_m2": 2.67, "asymmetry": 0.03, "isotope": "2H", "quadrupole_coupling_size_MHz": 0.184, "highest_NQR_line_MHz": 0.139}, "H7": {"Vzz_1e21_V_per_m2": 2.69, "asymmetry": 0.09, "isotope": "2H", "quadrupole_coupling_size_MHz": 0.186, "highest_NQR_line_MHz": 0.144}, "H8": {"Vzz_1e21_V_per_m2": 2.78, "asymmetry": 0.05, "isotope": "2H", "quadrupole_coupling_size_MHz": 0.192, "highest_NQR_line_MHz": 0.146}, "H9": {"Vzz_1e21_V_per_m2": 2.63, "asymmetry": 0.04, "isotope": "2H", "quadrupole_coupling_size_MHz": 0.182, "highest_NQR_line_MHz": 0.139}, "H10": {"Vzz_1e21_V_per_m2": 2.58, "asymmetry": 0.15, "isotope": "2H", "quadrupole_coupling_size_MHz": 0.178, "highest_NQR_line_MHz": 0.14}, "H11": {"Vzz_1e21_V_per_m2": 2.63, "asymmetry": 0.14, "isotope": "2H", "quadrupole_coupling_size_MHz": 0.182, "highest_NQR_line_MHz": 0.143}, "Zn1": {"Vzz_1e21_V_per_m2": -2.86, "asymmetry": 0.53, "isotope": "67Zn", "quadrupole_coupling_size_MHz": 8.45, "highest_NQR_line_MHz": 2.41}, "Zn2": {"Vzz_1e21_V_per_m2": -5.18, "asymmetry": 0.52, "isotope": "67Zn", "quadrupole_coupling_size_MHz": 15.3, "highest_NQR_line_MHz": 4.37}, "C1": {"Vzz_1e21_V_per_m2": -1.43, "asymmetry": 0.75}, "C2": {"Vzz_1e21_V_per_m2": 3.14, "asymmetry": 0.28}, "C3": {"Vzz_1e21_V_per_m2": 3.09, "asymmetry": 0.08}, "C4": {"Vzz_1e21_V_per_m2": 4.15, "asymmetry": 0.07}, "C5": {"Vzz_1e21_V_per_m2": -3.26, "asymmetry": 0.7}, "C6": {"Vzz_1e21_V_per_m2": 3.25, "asymmetry": 0.13}, "C7": {"Vzz_1e21_V_per_m2": 3.72, "asymmetry": 0.36}, "C8": {"Vzz_1e21_V_per_m2": -3.97, "asymmetry": 0.75}, "P1": {"Vzz_1e21_V_per_m2": -1.43, "asymmetry": 0.67}, "P2": {"Vzz_1e21_V_per_m2": 3.27, "asymmetry": 0.57}, "O1": {"Vzz_1e21_V_per_m2": 8.71, "asymmetry": 0.45, "isotope": "17O", "quadrupole_coupling_size_MHz": 5.39, "highest_NQR_line_MHz": 1.56}, "O2": {"Vzz_1e21_V_per_m2": -13.1, "asymmetry": 0.9, "isotope": "17O", "quadrupole_coupling_size_MHz": 8.08, "highest_NQR_line_MHz": 2.17}, "O3": {"Vzz_1e21_V_per_m2": 16.6, "asymmetry": 0.96, "isotope": "17O", "quadrupole_coupling_size_MHz": 10.3, "highest_NQR_line_MHz": 2.73}, "O4": {"Vzz_1e21_V_per_m2": 7.86, "asymmetry": 0.24, "isotope": "17O", "quadrupole_coupling_size_MHz": 4.87, "highest_NQR_line_MHz": 1.44}, "O5": {"Vzz_1e21_V_per_m2": 8.24, "asymmetry": 0.14, "isotope": "17O", "quadrupole_coupling_size_MHz": 5.1, "highest_NQR_line_MHz": 1.52}, "O6": {"Vzz_1e21_V_per_m2": 8.48, "asymmetry": 0.5, "isotope": "17O", "quadrupole_coupling_size_MHz": 5.25, "highest_NQR_line_MHz": 1.51}, "O7": {"Vzz_1e21_V_per_m2": 9.64, "asymmetry": 0.98, "isotope": "17O", "quadrupole_coupling_size_MHz": 5.97, "highest_NQR_line_MHz": 1.58}, "O8": {"Vzz_1e21_V_per_m2": 8.08, "asymmetry": 0.56, "isotope": "17O", "quadrupole_coupling_size_MHz": 5.0, "highest_NQR_line_MHz": 1.42}, "O9": {"Vzz_1e21_V_per_m2": 11.0, "asymmetry": 0.75, "isotope": "17O", "quadrupole_coupling_size_MHz": 6.8, "highest_NQR_line_MHz": 1.87}, "O10": {"Vzz_1e21_V_per_m2": -12.1, "asymmetry": 0.35, "isotope": "17O", "quadrupole_coupling_size_MHz": 7.51, "highest_NQR_line_MHz": 2.2}}}, "structure": {"cell": {"a": 8.847, "b": 8.827, "c": 9.863, "alpha": 101.36, "beta": 109.01, "gamma": 109.37}, "sites": [["N", "2i", 0.4509, 0.6765, 0.0027], ["H", "2i", 0.0153, 0.6609, 0.072], ["H", "2i", 0.0467, 0.5349, 0.6328], ["H", "2i", 0.0873, 0.8101, 0.8552], ["H", "2i", 0.0993, 0.8531, 0.515], ["H", "2i", 0.1143, 0.2956, 0.223], ["H", "2i", 0.1277, 0.5958, 0.2171], ["H", "2i", 0.2999, 0.5056, 0.0743], ["H", "2i", 0.3378, 0.7582, 0.6779], ["H", "2i", 0.4003, 0.156, 0.0733], ["H", "2i", 0.4402, 0.2829, 0.8947], ["H", "2i", 0.4859, 0.881, 0.3869], ["Zn", "1a", 0, 0, 0], ["Zn", "2i", 0.2589, 0.2418, 0.5279], ["C", "2i", 0.0233, 0.6386, 0.1786], ["C", "2i", 0.0834, 0.8096, 0.3029], ["C", "2i", 0.1482, 0.4975, 0.8465], ["C", "2i", 0.1634, 0.5739, 0.737], ["C", "2i", 0.2974, 0.5539, 0.9811], ["C", "2i", 0.3243, 0.699, 0.7623], ["C", "2i", 0.4264, 0.4865, 0.4235], ["C", "2i", 0.4692, 0.7494, 0.8985], ["P", "2i", 0.086, 0.1053, 0.7357], ["P", "2i", 0.2823, 0.9676, 0.3015], ["O", "2i", 0.0028, 0.0777, 0.3779], ["O", "2i", 0.0131, 0.2348, 0.1217], ["O", "2i", 0.129, 0.7835, 0.4462], ["O", "2i", 0.1501, 0.1172, 0.9012], ["O", "2i", 0.2305, 0.0255, 0.1676], ["O", "2i", 0.2432, 0.2212, 0.7135], ["O", "2i", 0.2696, 0.3954, 0.4017], ["O", "2i", 0.379, 0.1098, 0.4576], ["O", "2i", 0.4041, 0.8765, 0.2862], ["O", "2i", 0.4706, 0.5541, 0.3354]], "relaxed_in": "r²SCAN+rVV10", "starting_structure": "a measured one from the Crystallography Open Database"}, "ground_state": {"method": "r²SCAN+rVV10", "program": "dft", "energy_above_hull_meV_per_atom": 178, "magnetic_order": "none"}, "notes_on_the_results": {"notes": ["By Löwdin's projections, N's p orbital along the axis of Vzz holds 1.20 electrons, and the two across it 1.35 each on average. These counts move charge from anions to cations, so they compare only between sites with like neighbours, and to about 0.03 electron. In our tests an imbalance of under 0.2 electron followed the gradient poorly.", "Where the asymmetry is near 1, Vzz's sign and axis say little."]}, "run_times": {"this_property": ["r²SCAN+rVV10 single point with electric field gradients (67 atoms, 72 k-points): 37 s on 16 vCPUs (AMD EPYC).", "r²SCAN+rVV10 single point (67 atoms, 72 k-points): 69 s on 16 vCPUs (AMD EPYC).", "Together these used 28 vCPU-minutes."]}}